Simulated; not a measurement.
{"formula": "C18H20Br2N4O6", "space_group": "P-1", "property": "band gap", "method": {"name": "HSE06, without phonons or spin–orbit coupling, but for the values that name the coupling", "program": "dft", "known_error": "In our tests on crystals of molecules or rare-gas atoms, HSE06's gap was 2 to 4.6 eV narrower than our G₀W₀'s and 3.8 narrower than one measured band gap, though 0.3 above one edge of absorption."}, "notes": ["Coordinates of k are in the reciprocal axes of the conventional cell."], "values": {"band_gap_eV": 4.18, "gap_type": "indirect, but nearly direct", "valence_top_at": "zone-boundary point k = (0.5, 0, −0.5)", "conduction_bottom_at": "zone-boundary point k = (0.5, −0.5, 0)", "least_direct_gap_eV": 4.21, "least_direct_gap_at": "zone-boundary point k = (0.5, 0, 0)", "band_gap_with_spin_orbit_eV": 4.18}, "structure": {"cell": {"a": 4.923, "b": 9.835, "c": 11.162, "alpha": 113.63, "beta": 91.54, "gamma": 92.56}, "sites": [["C", "2i", 0.0281, 0.1281, 0.1937], ["C", "2i", 0.0457, 0.3114, 0.0924], ["C", "2i", 0.0539, 0.569, 0.4923], ["C", "2i", 0.0725, 0.9866, 0.3153], ["C", "2i", 0.1613, 0.0996, 0.7454], ["C", "2i", 0.2087, 0.9554, 0.8722], ["C", "2i", 0.229, 0.4372, 0.0917], ["C", "2i", 0.3011, 0.6426, 0.5795], ["C", "2i", 0.3037, 0.0713, 0.8412], ["H", "2i", 0.0998, 0.3488, 0.4868], ["H", "2i", 0.1073, 0.5445, 0.3916], ["H", "2i", 0.1439, 0.5426, 0.1516], ["H", "2i", 0.1898, 0.9668, 0.39], ["H", "2i", 0.2329, 0.4315, -0.0077], ["H", "2i", 0.3197, 0.2954, 0.2275], ["H", "2i", 0.3122, 0.927, 0.9446], ["H", "2i", 0.4355, 0.436, 0.1285], ["H", "2i", 0.4858, 0.1388, 0.891], ["H", "2i", 0.4415, 0.1875, 0.3707], ["O", "2i", 0.1712, 0.7286, 0.9713], ["O", "2i", 0.3902, 0.7648, 0.5681], ["O", "2i", 0.4078, 0.5946, 0.6541], ["N", "2i", 0.1446, 0.2462, 0.1719], ["N", "2i", 0.1648, 0.0977, 0.2849], ["Br", "2i", 0.2865, 0.2526, 0.6953]], "relaxed_in": "r²SCAN+rVV10", "starting_structure": "a measured one from the Crystallography Open Database"}, "ground_state": {"method": "r²SCAN+rVV10", "program": "dft", "energy_above_hull_meV_per_atom": 223, "band_gap_eV": 3.38, "magnetic_order": "none"}, "notes_on_the_results": {"notes": ["Spin–orbit coupling doesn't change the gap in r²SCAN on this structure, and so is taken not to change HSE06's.", "The remaining notes are on the crystal's structure and ground state.", "Its volume ends 6% smaller than in the measured structure from which it began. The calculation leaves out thermal and zero-point expansion."]}, "run_times": {"this_property": ["HSE06 single point with band energies (50 atoms, 12 k-points, bands at 4 k-points): 24 s on 16 vCPUs (AMD EPYC).", "r²SCAN single point, 2 runs (50 atoms): 6 s (20 k-points) and 10 s (84 k-points) on 16 vCPUs (AMD EPYC).", "r²SCAN single point with band energies, 3 runs (50 atoms, 20 k-points): from 14 s (bands at 82 k-points) to 44 s (bands at 67 k-points) on 16 vCPUs, summing to 76 s.", "r²SCAN+SOC single point with band energies (50 atoms, 20 k-points, with a search for the band edges over many further k-points): 28 s on 16 vCPUs (AMD EPYC).", "Together these used 38 vCPU-minutes.", "Of these, the runs added for a study of the band edges with spin–orbit coupling (methods run: r²SCAN, r²SCAN+SOC) used 32 vCPU-minutes.", "A calculation may also rest on runs that weren't added for it."]}}